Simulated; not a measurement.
{"series": "Planar faults in B2 CoAl", "what_changes": "the fault or slip", "about": "These values are gathered from the members' own records, and the series may have further members that aren't given here. A pair of members is compared in the methods that have both. The methods disagree on it if two put it in opposite orders, each by more than any stated margin, and it's otherwise too close to tell if one is within that margin. Signs are counted likewise. A percentage is null where the mean size is within the margin. Agreement between methods doesn't show that they're right.", "quantities": [{"quantity": "the fault's energy, in mJ/m²", "methods_and_checks": ["r²SCAN relaxed a member in the DFT code, with plane waves and PAW, and any other functional is a single point on that structure, scaled to its own volume but for HSE06 and TASK. This method missed its check against measurements. On 15 faults in eight ordered metals the median error was 41% (57 mJ/m²), 13 were too high, seven of them twofold or more, and only 52 of 75 pairs were in the right order."], "members": [{"member": "antiphase boundary on (1 1 0), with a shift of 1/2[1 -1 1]", "r2SCAN": 1241.0, "PBEsol": 1076.0, "RPBE": 957.0, "LDA": 1129.0}, {"member": "antiphase boundary on (1 1 2), with a shift of 1/2[1 1 -1]", "r2SCAN": 1530.0, "PBEsol": 1343.0, "RPBE": 1212.0, "LDA": 1415.0}], "agreement": {"margin": 2.0, "all methods": {"on_each_member's_sign": {"agree": 2, "disagree": 0}, "on_each_pair's_order": {"agree": 1, "disagree": 0}}, "PBEsol against r2SCAN": {"on_each_member's_sign": {"agree": 2, "disagree": 0}, "on_each_pair's_order": {"agree": 1, "disagree": 0}, "mean_difference": -176.0, "mean_absolute_difference_as_percent_of_the_mean_size": 12.7, "mean_absolute_difference_in_changes_between_members_as_percent_of_their_mean_size": 7.6}, "RPBE against r2SCAN": {"on_each_member's_sign": {"agree": 2, "disagree": 0}, "on_each_pair's_order": {"agree": 1, "disagree": 0}, "mean_difference": -301.0, "mean_absolute_difference_as_percent_of_the_mean_size": 21.7, "mean_absolute_difference_in_changes_between_members_as_percent_of_their_mean_size": 11.8}, "LDA against r2SCAN": {"on_each_member's_sign": {"agree": 2, "disagree": 0}, "on_each_pair's_order": {"agree": 1, "disagree": 0}, "mean_difference": -114.0, "mean_absolute_difference_as_percent_of_the_mean_size": 8.2, "mean_absolute_difference_in_changes_between_members_as_percent_of_their_mean_size": 1.0}}}]}